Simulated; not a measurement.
{"formula": "MnPd14Zn", "space_group": "Amm2", "property": "orbital make-up of the electronic states", "method": {"name": "r²SCAN, with Löwdin's projections of the states", "program": "our DFT code", "known_error": "In our tests on 61 crystals, our DFT code and VASP agreed within 0.05 eV on a centre and 1 point on a share nine times in ten, but another choice of orbitals often changes a share by 10 to 60% of itself, and typically moves a centre by 0.1 eV, or by 0.3 for an early metal's d and 0.7 for a metal's p."}, "notes": ["Our DFT code projects the states on free atoms' orbitals, made orthogonal by Löwdin's method, and our own script averages over energy, so counts and shares are approximate.", "A shell's centre is the mean energy of the middle 80% of its filled states, over all its element's atoms, and its marks are the means around their 10% and 90% points. Its count includes its share of the bonds, so a formally empty shell has one too.", "In our tests against measurement (in arXiv:1505.05245 and arXiv:2007.11150), r²SCAN put the d states of Zn and Cd 1.6 to 3.2 eV too high.", "Energies are from the Fermi level, and states are counted down to −12 eV, or −17 for Zn 3d. A shell may have gaps between its marks, so its centre is a mean and needn't be a level. Weight in a distant band can pull a mark far out, and the centre too.", "Densities of states are of both spins, and are converged to about 5%, except beside narrow peaks and in dips. Those at the Fermi level are averaged over about 0.1 eV, so beside a steep edge they take in its tail.", "The rest of the states lies in shells that aren't named, such as most elements' outer s, or in no orbital, as between the atoms. Most metals' empty p shells aren't projected on, so their neighbours' counts and shares take in part of that weight.", "The remaining notes are on the crystal's structure and ground state.", "r²SCAN can give a metal moments that are too large, or that the real one lacks, and can choose the wrong order."], "values": {"filled_shells": {"Mn 3d": {"electrons_per_atom": 5.4, "centre_eV": -2.96, "lower_mark_eV": -4.7, "upper_mark_eV": -1.1}, "Pd 4d": {"electrons_per_atom": 9.3, "centre_eV": -2.56, "lower_mark_eV": -4.6, "upper_mark_eV": -0.6}, "Zn 3d": {"electrons_per_atom": 10.0, "centre_eV": -7.06, "lower_mark_eV": -7.1, "upper_mark_eV": -6.5}}, "states_at_the_fermi_level_per_eV_per_atom": 1.06, "mean_states_per_eV_per_atom_in_ranges_from_the_fermi_level": {"−1.5 to 0 eV": 1.63, "−0.3 to 0 eV": 1.36, "0 to 0.3 eV": 0.83, "0 to 1.5 eV": 0.4}, "shares_at_the_fermi_level_percent": {"Pd 4d": 91, "Mn 3d": 1, "the rest": 8}, "states_at_the_fermi_level_per_eV_per_atom_of_its_element": {"Mn 3d": 0.16, "Pd 4d": 1.1, "Zn 3d": 0.007}}, "structure": {"cell": {"a": 9.013, "b": 5.563, "c": 9.478}, "sites": [["Mn", "2a", 0, 0, 0], ["Pd", "2b", 0.5, 0, 0.1604], ["Pd", "2b", 0.5, 0, 0.6602], ["Pd", "4c", 0.2476, 0, 0.3302], ["Pd", "4c", 0.2488, 0, 0.8303], ["Pd", "4d", 0, 0.25, 0.2527], ["Pd", "4e", 0.5, 0.2499, 0.4112], ["Pd", "8f", 0.242, 0.249, 0.5781], ["Zn", "2a", 0, 0, 0.501]], "relaxed_in": "r²SCAN", "starting_structure": "a calculated one from the Alexandria database"}, "ground_state": {"method": "r²SCAN", "program": "our DFT code", "energy_above_hull_meV_per_atom": 34, "magnetic_order": "ferromagnetic"}, "notes_on_the_results": {"notes": ["Within 1.5 eV of the Fermi level the density of states, per eV and atom and averaged over about 0.1 eV, is highest (1.84) at −0.35 eV. Within 1.5 eV of the Fermi level it is lowest (0.26) at +0.80 eV."]}, "run_times": {"this_property": ["Our DFT code, r²SCAN single point with density of states (16 atoms, 256 k-points, 1,568-point k-mesh for the density of states, spin-polarised): 2.3 min on 16 vCPUs (AMD EPYC)."]}}